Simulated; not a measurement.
{"formula": "Y3MgIr8", "space_group": "R3m", "property": "optical response and colour of a metal", "method": {"name": "r²SCAN", "program": "dft", "known_error": "In our tests on 21 metals, its reflectance near 633 nm missed the measured one by 4 percentage points in the median, but by 19 to 28 in copper, TiN and AuAl₂, and in an earlier test by 38 in VN."}, "notes": ["The spectrum is that of independent particles, without local fields or spin–orbit coupling. The free electrons' damping isn't calculated, but taken as 0.1 eV. The transitions between bands are smeared by 0.1 eV, and their lifetimes, which would smooth peaks and dips, are left out.", "A reflectance is a flat surface's at normal incidence, and the colour is that of its mirror reflection in daylight. They and ε are means over polarisations. The film is free-standing and has that mean ε, and the sunlight is AM1.5G. The sphere is far smaller than the wavelength, and a value for a range is a mean over photon energy.", "The lowest plasmon is taken as the first energy at which ε₁ rises through zero with an ε₂ under 2, or under 5 if that zero is sharp. The strongest peak of energy loss can lie far higher. Over 8 eV ε₁ often grazes zero, so the plasmon can be many eV wide, and another zero could have counted. Its energy hasn't been tested against measurement."], "values": {"unscreened_plasma_energy_of_free_electrons_eV": 2.8, "least_unscreened_plasma_energy_over_polarisations_eV": 2.66, "polarisation_of_plasmon_and_onset": "none, as they are those of the mean ε", "lowest_plasmon_eV": 14.65, "interband_onset_eV": null, "reflectance_percent": {"450 nm": 69, "550 nm": 69, "633 nm": 70, "650 nm": 69}, "permittivity_at_633_nm": {"ε1": -12, "ε2": 41}, "interband_ε2": {"0.5 eV": 81, "0.75 eV": 77, "1 eV": 59, "1.25 eV": 50, "1.5 eV": 43, "2 eV": 38, "3 eV": 13, "5 eV": 7.1}, "plasmonic_quality_−ε1/ε2_at_633_nm": 0.31, "colour_CIELAB": {"L*": 86, "a*": 0, "b*": 1, "C*": 1}, "sunlight_absorbed_by_an_opaque_piece_percent": 33, "daylight_through_a_10_nm_film_percent": 12, "width_of_hyperbolic_range_eV": 0.0, "absorption_of_a_small_sphere_in_water_um2_per_um3": {"400 to 700 nm": 12, "700 to 1350 nm": 3.0}, "mean_interband_ε2_from_800_to_2500_nm": 61}, "structure": {"cell": {"a": 5.295, "c": 25.957}, "sites": [["Y", "3a", 0, 0, 0], ["Y", "3a", 0, 0, 0.1272], ["Y", "3a", 0, 0, 0.5066], ["Mg", "3a", 0, 0, 0.6295], ["Ir", "3a", 0, 0, 0.315], ["Ir", "3a", 0, 0, 0.8152], ["Ir", "9b", 0.1671, 0.8329, 0.398], ["Ir", "9b", 0.1669, 0.8331, 0.8993]], "relaxed_in": "r²SCAN", "starting_structure": "a calculated one from the Alexandria database"}, "ground_state": {"method": "r²SCAN", "program": "dft", "energy_above_hull_meV_per_atom": 7, "magnetic_order": "none"}, "notes_on_the_results": {"notes": ["The free electrons' plasma energy is 2.80 eV (2.9 across c and 2.7 along c). The mean ε₁ first rises through zero at 0.36 eV, but with an ε₂ of 106 that is too damped to count as a plasmon. The lowest zero that is sharp, or has little loss, is the plasmon at 14.65 eV.", "The mean ε₂ of the transitions between bands is already over 1 at 0.3 eV, the lowest energy that is looked at, so no onset is given. A clear window, in which it stays under 1 just above the plasmon, is looked for only where the plasmon lies under 5 eV.", "The absorption of a small sphere of it in water has no strong, clear peak between 0.5 and 5 eV, but rises to 73 μm² per μm³ by 5 eV. The sphere's plasmon needs ε₁ near −3.5 and a small ε₂."]}, "run_times": {"this_property": ["r²SCAN single point with independent-particle optics (12 atoms, 256 k-points, 209 bands, k·p interpolation between the k-points): 2.1 min on 4 vCPUs (AMD EPYC)."]}}